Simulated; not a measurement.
{"formula": "Sr2Mg3GaSn4", "space_group": "P-4m2", "property": "electric field gradients and quadrupole couplings", "method": {"name": "r²SCAN", "program": "dft", "known_error": "In our tests on 74 crystals, 83 quadrupole couplings of various elements lay typically 10% from the measured ones, and within 25% four times in five, though small ones can be far off."}, "notes": ["The gradients are for atoms at rest. Vzz is the tensor's principal value of largest size. A coupling is the size of eQVzz/h, for the isotope's tabulated quadrupole moment Q (Stone, IAEA, INDC(NDS)-0833, 2021). A site's number counts its element's sites in the structure's order.", "Spin–orbit coupling is left out, which can move the gradients at and beside Sn. In our tests it moved some heavy elements' by next to nothing, and Bi's in Bi₂Se₃ by over half."], "values": {"sites": {"Sr": {"Vzz_1e21_V_per_m2": 1.29, "asymmetry": 0.67, "isotope": "87Sr", "quadrupole_coupling_size_MHz": 9.53, "highest_NQR_line_MHz": 1.53}, "Mg1": {"Vzz_1e21_V_per_m2": -0.52, "asymmetry": 0.0, "isotope": "25Mg", "quadrupole_coupling_size_MHz": 2.52, "highest_NQR_line_MHz": 0.757}, "Mg2": {"Vzz_1e21_V_per_m2": -0.82, "asymmetry": 0.06, "isotope": "25Mg", "quadrupole_coupling_size_MHz": 3.97, "highest_NQR_line_MHz": 1.19}, "Ga": {"Vzz_1e21_V_per_m2": -2.61, "asymmetry": 0.0, "Vzz_axis": "along c", "isotope": "69Ga", "quadrupole_coupling_size_MHz": 10.8, "highest_NQR_line_MHz": 5.4}, "Sn1": {"Vzz_1e21_V_per_m2": -19.5, "asymmetry": 0.0}, "Sn2": {"Vzz_1e21_V_per_m2": -21.3, "asymmetry": 0.0}, "Sn3": {"Vzz_1e21_V_per_m2": 16.4, "asymmetry": 0.56}}}, "structure": {"cell": {"a": 4.847, "c": 11.763}, "sites": [["Sr", "2g", 0, 0.5, 0.2517], ["Mg", "1a", 0, 0, 0], ["Mg", "2g", 0, 0.5, 0.6336], ["Ga", "1b", 0.5, 0.5, 0], ["Sn", "1c", 0.5, 0.5, 0.5], ["Sn", "1d", 0, 0, 0.5], ["Sn", "2g", 0, 0.5, 0.8686]], "relaxed_in": "r²SCAN", "starting_structure": "a calculated one from the Alexandria database"}, "ground_state": {"method": "r²SCAN", "program": "dft", "energy_above_hull_meV_per_atom": 71, "magnetic_order": "none"}, "notes_on_the_results": {"notes": ["By Löwdin's projections, Ga's p orbital along the axis of Vzz holds 0.74 electrons, and the two across it 0.70 each on average. These counts move charge from anions to cations, so they compare only between sites with like neighbours, and to about 0.03 electron. In our tests an imbalance of under 0.2 electron followed the gradient poorly.", "At Sr, Mg1, Mg2, Sn1, Sn2 and Sn3, a coarser mesh of k-points may change the gradient by up to a quarter, or by 0.04 × 10²¹ V/m² where it is small."]}, "run_times": {"this_property": ["r²SCAN single point with electric field gradients, 2 runs (10 atoms): 15 s (726 k-points) and 21 s (1,440 k-points) on 16 vCPUs (AMD EPYC).", "r²SCAN single point (10 atoms, 300 k-points): 41 s on 4 vCPUs (AMD EPYC).", "Together these used 12 vCPU-minutes."]}}